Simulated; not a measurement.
{"formula": "Sb2OS2", "space_group": "C2/m", "property": "large polarons", "method": {"name": "r²SCAN+rVV10, by Fröhlich's model and Feynman's solution of it, from the band masses, the Born charges and the vibrations at Γ, with the response to a field in r²SCAN", "program": "dft", "known_error": "In our tests on six simple semiconductors and halides, the electrons' coupling lay within 20% of the value that follows from measurements in five (listed by Devreese, arXiv:cond-mat/0004497) and was half of it in CuCl (whose measured phonon we took from memory), and holes, edges of d or f bands and compounds of Pb, Bi or Po weren't tested."}, "notes": ["Spin–orbit coupling is left out. Where an edge is made of the levels of Sb, other than s levels, it can change that carrier's mass severalfold, and the other values change with the mass.", "Masses are in electron masses, at the polar phonons' energy from each band edge, and α is the Fröhlich coupling. The model leaves out short-range forces, which can trap a carrier whatever its α.", "Here k is in the reciprocal vectors of the cell that is given.", "The remaining notes are on the crystal's structure and ground state.", "The gap in r²SCAN+rVV10 is typically 20 to 30% too narrow, by our tests."], "caution": "Some of these results are doubtful; see the notes after them.", "values": {"electron_frohlich_coupling": null, "electron_polaron_binding_meV": null, "electron_polaron_mass_m_e": null, "hole_frohlich_coupling": null, "hole_polaron_binding_meV": null, "hole_polaron_mass_m_e": null, "mean_longitudinal_polar_phonon_meV": null}, "structure": {"cell": {"a": 10.997, "b": 4.037, "c": 10.12, "beta": 102.22}, "sites": [["Sb", "4i", 0.1164, 0, 0.3825], ["Sb", "4i", 0.1961, 0, 0.8669], ["O", "4i", 0.258, 0, 0.0702], ["S", "4i", 0.3424, 0, 0.4144], ["S", "4i", 0.4018, 0, 0.7997]], "relaxed_in": "r²SCAN+rVV10", "starting_structure": "a calculated one from the Materials Project"}, "ground_state": {"method": "r²SCAN+rVV10", "program": "dft", "energy_above_hull_meV_per_atom": 0, "magnetic_order": "none"}, "notes_on_the_results": {"notes": ["A vibration at Γ is too near zero to tell whether the crystal would distort. It lies at 10i cm⁻¹, and its kinetic energy is 99% Sb.", "ε∞ is 8.33. What follows is for the undistorted crystal, and leaves out any vibration that stays imaginary with the long wave's own field. By the others, 1/ε∞ − 1/ε₀, as a mean over directions, is 0.115. The longitudinal polar modes that screen most lie between 4 and 51 meV. One mean stands for them only roughly. Of all this, only ε∞ counts as a value.", "Electrons, at the zone-boundary point k = (1, 0, −0.5): the conductivity mass is 0.40, and α uses ⟨√m⟩² = 0.67. Summed over the polar modes, α is 2.78, and with a mean phonon of 20 meV the length √(ħ/2mω) is 16.7 Å. The polaron is bound by 58.6 meV, and its mass is 1.3. With the band's anisotropy, the coupling is taken to add to the polaron's mass as α = 4.64 would in a round band. By direction and band, the masses run from about 0.15 to 3.8 or more, so one mass stands for them only roughly. None of these numbers for the electrons counts as a value, since the crystal may distort.", "Holes, at the zone-boundary point k = (1, 0, 0): the conductivity mass is 1.3, and α uses ⟨√m⟩² = 1.5. Summed over the polar modes, α is 4.49, and with a mean phonon of 18 meV the length √(ħ/2mω) is 11.7 Å. The polaron is bound by 88.2 meV, and its mass is 4.9. By direction and band, the masses run from about 0.96 to 4.2 or more, so one mass stands for them only roughly. Another valley at a point near k = (0.28, 0.47, −0.55), 0.14 eV further from the gap, is left out. None of these numbers for the holes counts as a value, since the crystal may distort.", "With so narrow a calculated gap, ε∞ and a light band's mass can be far off, and the polarons' values with them."]}, "run_times": {"this_property": ["r²SCAN+rVV10 finite-difference Γ-point phonons with their ground state (10 atoms, 80 k-points): 74 s on 16 vCPUs (Intel Xeon).", "r²SCAN DFPT permittivity and Born charges with their ground state (10 atoms, 80 k-points, further k-points of its own for the field's response): 27 s on 16 vCPUs (AMD EPYC).", "r²SCAN+rVV10 single point with band energies, 2 runs (10 atoms, 48 k-points, bands at 105 k-points): 6 s each on 16 vCPUs (Intel Xeon).", "r²SCAN+rVV10 single point with band energies, 3 runs (10 atoms, 48 k-points): from 18 s (bands at 37 k-points) to 22 s (bands at 45 k-points) on 4 vCPUs (Intel Xeon), summing to 58 s.", "Together these used 34 vCPU-minutes."]}}